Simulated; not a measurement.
{"formula": "Ba2Zn15Al2", "space_group": "R-3m", "property": "electric field gradients and quadrupole couplings", "method": {"name": "r²SCAN", "program": "dft", "known_error": "In our tests on 74 crystals, 83 quadrupole couplings of various elements lay typically 10% from the measured ones, and within 25% four times in five, though small ones can be far off."}, "notes": ["The gradients are for atoms at rest. Vzz is the tensor's principal value of largest size. A coupling is the size of eQVzz/h, for the isotope's tabulated quadrupole moment Q (Stone, IAEA, INDC(NDS)-0833, 2021). A site's number counts its element's sites in the structure's order."], "caution": "Some of these results are doubtful; see the notes after them.", "structure": {"cell": {"a": 9.26, "c": 13.46}, "sites": [["Ba", "6c", 0, 0, 0.3409], ["Zn", "9d", 0.5, 0, 0.5], ["Zn", "18f", 0.2842, 0, 0], ["Zn", "18h", 0.167, 0.833, 0.4925], ["Al", "6c", 0, 0, 0.0979]], "relaxed_in": "r²SCAN", "starting_structure": "a calculated one from the Alexandria database"}, "values": {"sites": {"Ba": {"Vzz_1e21_V_per_m2": 1.0, "asymmetry": 0.0, "isotope": "137Ba", "quadrupole_coupling_size_MHz": 5.71, "highest_NQR_line_MHz": 2.85}, "Zn1": {"Vzz_1e21_V_per_m2": 1.42, "asymmetry": 0.95, "isotope": "67Zn", "quadrupole_coupling_size_MHz": 4.18, "highest_NQR_line_MHz": 1.11}, "Zn2": {"Vzz_1e21_V_per_m2": -3.4, "asymmetry": 0.78, "isotope": "67Zn", "quadrupole_coupling_size_MHz": 10.0, "highest_NQR_line_MHz": 2.75}, "Zn3": {"Vzz_1e21_V_per_m2": -0.83, "asymmetry": 0.38, "isotope": "67Zn", "quadrupole_coupling_size_MHz": 2.44, "highest_NQR_line_MHz": 0.712}, "Al": {"Vzz_1e21_V_per_m2": -1.69, "asymmetry": 0.0, "Vzz_axis": "along c (towards a neighbouring Al)", "isotope": "27Al", "quadrupole_coupling_size_MHz": 5.98, "highest_NQR_line_MHz": 1.79}}}, "ground_state": {"method": "r²SCAN", "program": "dft", "energy_above_hull_meV_per_atom": 62, "magnetic_order": "none"}, "notes_on_the_results": {"notes": ["By Löwdin's projections, Al's p orbital along the axis of Vzz holds 0.98 electrons, and the two across it 1.11 each on average. These counts move charge from anions to cations, so they compare only between sites with like neighbours, and to about 0.03 electron. In our tests an imbalance of under 0.2 electron followed the gradient poorly.", "At Ba, Zn1, Zn2 and Zn3, a coarser mesh of k-points may change the gradient by up to a quarter, or by 0.04 × 10²¹ V/m² where it is small.", "Where the asymmetry is near 1, Vzz's sign and axis say little."]}, "run_times": {"this_property": ["r²SCAN single point with electric field gradients, 2 runs (19 atoms): 16 s (7×7×7 k-mesh) and 18 s (9×9×9 k-mesh) on 16 vCPUs.", "r²SCAN single point (19 atoms, 7×7×7 k-mesh): 23 s on 16 vCPUs (Intel Xeon).", "Together these used 15 vCPU-minutes."]}}